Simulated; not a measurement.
{"step": "AlH3(N(CH3)3)* → AlH2(N(CH3)3)* + H*", "covered_by": "Cl*, 14 in the cell, or 10.0 a nm²", "face": "Al₃Ti(110)", "about": "Part of a network of reactions for the thermal atomic layer deposition of Al3Ti on itself. The slab was cut from the crystal at rev-vdW-DF2's lattice (a = 3.833, c = 8.610 Å), and is 8.1 Å thick, with its lowest 57% of atoms held and Al outermost. In rev-vdW-DF2 it had the lowest surface energy of 23 endings of 9 low-index faces that aren't polar, each in its smallest cell, at chemical potentials midway between those of the film's equilibria with its two neighbouring solids. In rev-vdW-DF2's tests of this slab with Cl, CO and an adatom, a finer k-mesh than the energies' moved an energy of adsorption by up to 0.03 eV (1.9%), a wider cell (where the site was the same) by 0.007 eV (0.5%), and more held layers by 0.07 eV (4.5%), where the percentages are of those energies' mean size.", "method": "Plane-wave PAW DFT in our DFT code. rev-vdW-DF2 made the structures and vibrations, from starts that learned potentials proposed, and r²SCAN+rVV10, optB88-vdW and RPBE are single points on those structures. optB88-vdW is close kin to rev-vdW-DF2, so their agreement shows little. RPBE has no dispersion, so it binds large fragments too weakly, to the slab and to each other. A star marks what is adsorbed. Energies are electronic, with no zero-point energy unless they say so. PET-MAD ran with D3 dispersion. The slab is Al66Ti18, with its lowest 48 atoms held, in a cell of 1.40 nm² by 27.5 Å, with a dipole correction. Its k-mesh is 2×2 shifted for structures and 3×3 shifted for energies, which are extrapolated from a Gaussian smearing of 0.2 eV. Each energy had a search for lower electronic states. rev-vdW-DF2's also tested for a magnet, and the other methods have spin only where it found one. In a bond or a structure the slab's atoms are marked (s) and the layer's (l), and z is from the slab's highest atom under the layer alone. Atoms count as bonded within 1.22 times the sum of their covalent radii plus 0.1 Å, and hollows of different stacking aren't told apart. Wavenumbers are with the slab held still, so by the reduced mass the stretch of a bond to one of its atoms is too low, by up to about half where that atom is much the lighter. The layer is held still too, so the stretch of a heavy atom's bond to one of its light atoms can be several times too low. The layer's copies are spectators, and whatever the equation names is added to them. Every structure has that same count, which stay whole on the slab but are arranged anew, and its energy is taken against the layer alone, as its own search arranged it, which needn't be the lowest way. What is added can squeeze the spectators into the rest of a small cell, which can cost more than on a wide face at this coverage. Only a metal atom that is added, bare or in a complex, may bond to spectators, and not if one of its ligands is their like. Any other bond to one counts as another species, and so as another step. Whether such a layer would form, or last at a process's temperature, isn't tested here. Each reactant and product is at its lowest found, in a cell of its own with the whole layer. But AlH3(N(CH3)3)* was sought by landing the free molecule, so a lower form may lie behind a barrier. A path may pass through such a form, and the values still count from the given one.", "the_layer_alone_in_rev-vdW-DF2": {"copies_by_their_bonds": {"Cl to 2 Al": 10, "Cl to 2 Al and 1 Ti": 4}, "it_rebuilds_the_face": "It moves atoms of the slab by up to about 1.5 Å."}, "search": "The learned potential PET-MAD began 18 scans and 40 guesses with the bonds half made, tried tops in 64 further arrangements of the spectators, and refined the lowest. DFT tried 4 of its lowest paths, and a lower one may exist. Moves between sites, of the spectators too, are taken to be faster than the step.", "known_errors": ["Against 15 barriers of small molecules on Ru, Rh, Ir and NiAl, derived from measurements (three are those of functionals that match molecular beams, one of them RPBE), the mean absolute error was 0.41 eV (46% of the mean size) in rev-vdW-DF2, 0.50 (55%) in r²SCAN+rVV10, 0.35 (39%) in optB88-vdW and 0.16 (18%) in RPBE. On average rev-vdW-DF2 put the 7 from the gas 0.56 eV (77%) too low, the 5 splittings on the surface 0.29 eV (31%) too low and the 3 recombinations 0.28 eV (22%) too high. In rev-vdW-DF2, 29 differences between them of over 0.2 eV (0.87 on average) were 58% off, and 86% had the right sign. So rev-vdW-DF2 missed our pass mark (0.2 eV and 25%, with differences under 50% off and 85% right in sign). RPBE met it. Trends between faces are barely tested. No measured case had a halogen, a precursor or a large ligand, or was on Mo or a silicide.", "In all 26 whole reactions that were checked against tabulated enthalpies (of metal halides, carbonyls and RuO₄), all four methods put the way from the gaseous precursor to the film too far uphill, by a mean 1.6 to 1.9 eV a molecule (47% to 57% of the mean size). Their spread doesn't show this error, and how it's shared among the steps is unknown.", "That check is of clean faces. Among spectators only two values were checked, water's binding among O on Ru and CO's barrier to burning among O on Rh (with 0.44 of a layer, against the measured 0.5), and the mean absolute error was 0.18 eV (20% of the mean size) in rev-vdW-DF2, 0.33 (37%) in r²SCAN+rVV10, 0.18 (21%) in optB88-vdW and 0.27 (30%) in RPBE. These are too few for a pass.", "A lower arrangement may exist. A fragment that is no step's reactant has seldom had such a start.", "Of 161 random states and tops on covered faces, a search twice as long from another seed found one lower by over 0.1 eV for 29 (18%), by 1.12 eV at most, and only a higher one for 25. It found one for 1 of the 2 that had none.", "In 14 random cases with no spin in the narrower cells, VASP's r²SCAN+rVV10 gave the saddles' heights over their two ends within 0.008 eV of this program's on average (1.0% of their mean size), and 0.04 eV at worst."], "outcome": "On the lowest proposed path DFT found no saddle, and its products relaxed straight back to the reactants. The path may rise further, so the barrier is a lower bound for it. The top is no stationary point: DFT relaxed it with its reacting coordinates held where PET-MAD's path was highest, and with springs on any other bond within the adsorbate that was about to part.", "top_above_the_reactants_eV": {"covered": {"rev-vdW-DF2": 0.69, "r²SCAN+rVV10": 0.83, "optB88-vdW": 0.75, "RPBE": 0.54, "range": "0.29 eV, 41% of their mean size (0.14 eV without RPBE)"}, "clean": {"rev-vdW-DF2": 0.06, "r²SCAN+rVV10": 0.06, "optB88-vdW": 0.11, "RPBE": 0.15}}, "top_above_the_free_molecule_eV": {"covered": {"rev-vdW-DF2": -0.71, "r²SCAN+rVV10": -0.61, "optB88-vdW": -0.77, "RPBE": 0.78, "range": "1.55 eV, 216% of their mean size (0.16 eV without RPBE)", "signs": "differ, but only by RPBE's"}, "clean": {"rev-vdW-DF2": -1.4, "r²SCAN+rVV10": -1.62, "optB88-vdW": -1.27, "RPBE": -0.47}}, "rates": {"about": "By transition-state theory, at kT/h over the highest in free energy of the top and the two sides, with no tunnelling, diffusion or count of equivalent paths. Where two fragments meet, a constant is per site, and is to be multiplied by both coverages. The adsorbate's atoms vibrate harmonically on a rigid slab, with imaginary modes and those under 50 cm⁻¹ raised to that, which understates the entropy of what is loosely bound. They leave out the layer's own vibrations and the entropy of its arrangements. The products apart have no energy here, so no rise to them is counted.", "°C": [200, 300, 400], "forward": {"rev-vdW-DF2_zero_point_change_to_the_top_eV": -0.02, "rev-vdW-DF2_prefactor_over_the_top_at_300_°C_per_s": "9.6e+12", "log10_rate_constant_per_s": {"rev-vdW-DF2": [5.8, 7.1, 8.0], "r²SCAN+rVV10": [4.3, 5.8, 6.9], "optB88-vdW": [5.2, 6.6, 7.6], "RPBE": [7.4, 8.4, 9.1], "range": [3.1, 2.6, 2.2], "range_without_RPBE": [1.5, 1.3, 1.1]}}, "from_the_gas": {"about": "Of an ideal gas that is trapped at every collision, and then either leaves or takes this step, on 15 sites a nm². It assumes a free way to where the path begins, which may be a ready hole in the layer, so the real chance may be orders of magnitude lower.", "collisions_per_site_and_s_at_10_Pa": [8600.0, 7800.0, 7200.0], "log10_chance_per_collision_if_the_way_in_is_free": {"rev-vdW-DF2": [0.0, -0.4, -1.0], "r²SCAN+rVV10": [-0.3, -1.0, -1.6], "optB88-vdW": [0.0, -0.1, -0.6], "RPBE": [-14.8, -13.2, -12.0], "range": [14.8, 13.1, 11.4], "range_without_RPBE": [0.3, 0.9, 1.0]}}}, "in_rev-vdW-DF2": {"apart": {"AlH3(N(CH3)3)*": "Al to 2 Al and 1 Ti; H to 1 Al and 1 Ti; H to 1 Al (×2); Al to a spectator's Cl", "H*": "H to 2 Al and 1 Ti"}, "along_the_path": {"before": {"eV_against_the_top_on_the_structures_mesh": -0.18, "parting_Al1–H15_Å": 1.81, "bonded": "Al to 2 Al; H to 1 Ti; H to 1 Al (×2); Al to a spectator's Cl (×2)"}, "top": {"eV_against_the_top_on_the_structures_mesh": 0.0, "parting_Al1–H15_Å": 2.52, "bonded": "Al to 2 Al; H to 1 Al and 1 Ti; H to 1 Al (×2); Al to a spectator's Cl (×2)"}}, "at_the_top": {"bonds_to_the_slab_Å": {"Al1–Al(s)": [3.04, 3.11], "H15–Ti(s)": [1.85], "H15–Al(s)": [1.91], "H16–Al(s)": [1.83], "H17–Al(s)": [1.82]}, "own_bonds_Å": {"Al1–N6": 2.08, "C2–N6": 1.49, "N6–C7": 1.49, "N6–C11": 1.49, "Al1–H16": 1.67, "Al1–H17": 1.68}, "bader_charge_e": 0.01, "bader_charges_e": {"Al1": 2.32, "C2": 0.27, "N6": -1.12, "C7": 0.28, "C11": 0.27}, "work_function_eV": {"the_layer_alone": 5.12, "with_it": 3.83}, "wavenumbers_cm-1": "199i 74 96 103 138 199 207 233 283 287 298 310 324 416 432 514 666 730 797 810 933 963 968 1029 1035 1087 1089 1219 1220 1221 1392 1394 1416 1429 1434 1438 1441 1456 1458 1470 1515 1677 2933 2938 2943 3020 3021 3032 3060 3067 3070", "to_the_nearest_spectators_Å": ["Al1–Cl(l) 2.27", "Al1–Cl(l) 2.34", "H16–Cl(l) 2.68"], "structure_Å": "Al1 0.00 0.00 1.45; C2 -1.01 1.17 3.93; H3 -1.15 1.15 5.02; H4 -0.43 2.06 3.65; H5 -1.98 1.19 3.43; N6 -0.26 -0.05 3.51; C7 1.02 -0.08 4.27; H8 0.79 -0.11 5.35; H9 1.60 -0.97 4.00; H10 1.61 0.81 4.05; C11 -1.04 -1.27 3.88; H12 -0.48 -2.17 3.58; H13 -1.20 -1.29 4.97; H14 -2.01 -1.26 3.37; H15 1.15 -0.06 -0.80; H16 -1.08 -1.14 0.90; H17 -1.09 1.22 1.07; Al(s) -1.26 -1.70 -0.84; Al(s) -1.09 1.99 -0.58; Ti(s) 0.04 0.29 -2.22; Al(s) 1.39 -1.95 -0.90; Cl(l) 1.61 1.60 1.53; Cl(l) 1.51 -1.78 1.48; Cl(l) -2.92 -2.98 0.24"}}, "notes": ["The two faces' tops are bound in unlike ways, so their difference includes a change of path.", "In RPBE the reactant lies above the free molecule at this structure, so barriers and rates from that state mean little there."], "doubts": ["The barrier to getting through the layer from the gas has no estimate here, and may be what limits this step.", "Some of these results are doubtful; see the notes after them."], "notes_on_the_results": {"doubts": ["AlH3(N(CH3)3)*, with the layer, moves an atom of the slab by about 1.99 Å, so it doesn't simply lie on the face as that was cut.", "In rev-vdW-DF2 1 of 5 starts of AlH3(N(CH3)3)* didn't stay as they were. The lowest of those became AlH2(N(CH3)3)* + H*, 0.98 eV above the given state, which may be short-lived.", "On PET-MAD 14 of 112 starts of AlH3(N(CH3)3)* broke up, so it may split where it reaches the slab, as most of those starts put it in a ready hole in the layer. Its state is only the lowest that stayed whole.", "H*, with the layer, moves an atom of the slab by about 1.53 Å, so it doesn't simply lie on the face as that was cut.", "In rev-vdW-DF2 2 of 5 starts of H* didn't stay as they were. The lowest of those moved an atom of the surface by 2.3 Å, 0.02 eV above the given state.", "The top, with the layer, moves an atom of the slab by about 2.01 Å, so it doesn't simply lie on the face as that was cut."]}, "run_times": ["a search for a fragment's layers with the learned potential PET-MAD (108 atoms): 3,457 s on 16 vCPUs (AMD EPYC).", "anneals by molecular dynamics, and relaxations with a learned potential, and not DFT (98 atoms): 117 s on one shared H100.", "relaxations with a learned potential, and not DFT (98 atoms): 2 s on one shared H100.", "rev-vdW-DF2 relaxation of a slab in our DFT code, 3 runs (98 atoms): 88 to 114 s each on 16 vCPUs (AMD EPYC).", "rev-vdW-DF2 single point on a slab in our DFT code, with a search for lower electronic states, 4 runs (98 to 115 atoms): 44 to 385 s each on 16 vCPUs (AMD EPYC, Intel Xeon).", "a search for a fragment's poses with the learned potential PET-MAD (101 atoms): 839 s on 16 vCPUs (AMD EPYC).", "a search for a step's saddles with the learned potential PET-MAD, 2 runs (101 to 115 atoms): 947 to 1,665 s each on 16 vCPUs (AMD EPYC).", "a search for a fragment's poses among spectators with the learned potential PET-MAD (115 atoms): 4,428 s on 16 vCPUs (Intel Xeon).", "rev-vdW-DF2 search for a saddle and its ends in our DFT code, with the learned potential PET-MAD choosing the steps (115 atoms): 2,875 s on 16 vCPUs (Intel Xeon).", "r²SCAN+rVV10 single point on a slab in our DFT code, with a search for lower electronic states, 2 runs (98 to 115 atoms): 136 to 237 s each on 16 vCPUs (AMD EPYC, Intel Xeon).", "optB88-vdW single point on a slab in our DFT code, with a search for lower electronic states, 2 runs (98 to 115 atoms): 65 to 136 s each on 16 vCPUs (Intel Xeon).", "RPBE single point on a slab in our DFT code, with a search for lower electronic states, 2 runs (98 to 115 atoms): 48 to 75 s each on 16 vCPUs (Intel Xeon).", "rev-vdW-DF2 force constants of an adsorbate by finite differences in our DFT code, 3 runs (115 atoms): 488 to 1,258 s each on 16 vCPUs (Intel Xeon)."]}